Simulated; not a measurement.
{"molecule": "Zr(NEtMe)4", "what": "How tetrakis(ethylmethylamido)zirconium (TEMAZ) ionises, takes up an electron and breaks into ions, in the gas", "formula": "C12H32N4Zr", "ligands": {"NEtMe": "ethylmethylamido"}, "about": "Each species is calculated as one molecule in vacuum, in its lowest form found. Molecules are chosen to fill series, and some have never been made.", "series": ["The ions of M(NEtMe)4, in the gas", "The ions of ZrX4, in the gas", "The ions of ZrCl₄₋ₙ(NEtMe)ₙ, in the gas", "The ions of Zr(NEtMe)ₙ, in the gas", "Ions by the loss of NEtMe from M(NEtMe)4, in the gas", "Ions by the loss of X from ZrX4, in the gas", "Ions by the loss of NEtMe from Zr(NEtMe)ₙ, in the gas"], "method": {"program": "PySCF 2.15.1, with density fitting. Our own code converges most of its orbitals, by direct minimisation, moves the atoms, and does some of its sums in a faster order.", "structures": "Relaxed in ωB97X-D3(BJ) and def2-TZVP (def2-SVP on C and H past 12 atoms), with core potentials beyond Kr, and with diffuse s and p functions for an anion. Differences of its forces gave the harmonic vibrations. Hirshfeld's charges and spins rest on spherical, spin-restricted Hartree–Fock atoms in their ground configurations, with fractional fillings.", "search": "A neutral's shapes, conformers and spins were searched with the learned potential OrbMol-v2, and then with DFT. Each ion was relaxed in its likely spins, first in def2-SVP, from the neutral's structure, from forms that the potential proposed and, with up to 8 atoms, from stretched and bent ones. It's the lowest form that any start reached, even if its bonds changed. Other isomers weren't searched for, and may lie lower.", "energies": "Differences of single points on those structures, with all electrons and scalar relativity (X2C), in x2c-TZVPPall with diffuse s, p and d functions (on H, x2c-TZVPall with a diffuse s). Each electronic state is the lowest found in ωB97X-D3(BJ), and the other methods start from it. Open shells are unrestricted, and so is a singlet where that was found to lower it. The main method is ωB97M-V, whose VV10 term is added after convergence, and B2GP-PLYP is a double hybrid. Each species has the spin that is lowest in ωB97M-V, unless all three other functionals put another lower. PBE0, and r²SCAN more so, tend to spread a hole or an extra electron too widely, which makes such ions too stable. An anion counts only if it holds its electron, in ωB97M-V and at its own structure, since the energy of one that doesn't depends on the basis.", "shared_terms": "Every method's value includes the same spin–orbit shift, from two-component X2C with Boettger's screening, in a split-valence basis, with 30% exact and 70% non-collinear Slater exchange, whose spin part is scaled where a transition metal's spin would otherwise change. In tests that scaling itself lowered a state by up to 0.14 eV (2% of an ionisation energy), and which states had it isn't recorded. The shift can also miss much of a degenerate level's lowering, which matters most in small radicals of heavy metals. Adiabatic values and thresholds are for 0 K, with the same unscaled zero-point energies. Vertical ones have none. An affinity is positive where the anion lies below the neutral.", "neutrals_whose_search_was_refined_in_PBE0-D3(BJ)_in_dft": ["Zr(NEtMe)4", "Zr(NEtMe)3", "NEtMe"]}, "checks_against_measurements": ["On 24 measured vertical ionisation energies of transition metals' compounds (d⁰ and d¹⁰ halides and oxides, metallocenes and two carbonyls), ωB97M-V is off by a mean of 0.22 eV (2.3%), which passes the limit of 5% that was set beforehand, as do its trends. It had no case like this one, so this counts as unchecked.", "On 23 measured adiabatic ionisation energies of transition metals' compounds (small oxides, carbonyls, Cp compounds and three monofluorides), ωB97M-V is off by a mean of 0.22 eV (2.9%), which passes the limit of 5% that was set beforehand, as do its trends. It had no case like this one, so this counts as unchecked.", "On 36 measured adiabatic electron affinities of transition metals' compounds (mostly oxides and carbonyls, with only two halides), ωB97M-V is off by a mean of 0.20 eV (9.8%), which passes the limit of 12% that was set beforehand, as do its trends. It had no case like this one, so this counts as unchecked.", "On 14 measured vertical detachment energies (two thirds of them of metal halides' closed-shell anions), ωB97M-V is off by a mean of 0.13 eV (2.7%), but that is too few to judge. It gave no value for 1 more. Its mean signed error is -2.0%, and its largest is 0.22 eV. Its differences between related molecules are 17% off, and 5 of the 5 that are clearly not zero have the right sign. The other methods' mean errors are PBE0-D3(BJ) 11.1% on 14, r²SCAN-D4 15.0% on 14, B2GP-PLYP-D3(BJ) 5.4% on 14, CCSD(T) 1.2% on 14.", "On 16 measured thresholds of dissociative ionisation (of halomethanes, three hydrides and three carbonyls), ωB97M-V is off by a mean of 0.25 eV (2.1%), which passes the limit of 3% that was set beforehand, as do its trends. It had no case like this one, so this counts as unchecked.", "Vertical affinities and the other thresholds have no check of their own."], "check_of_the_search": "120 of these molecules, of up to 25 atoms, were drawn at random and calculated again from other starts, with twice the search. Of 63 main-group ones, 59 kept their ionisation energies and adiabatic affinity within 0.05 eV (about 0.5% of an ionisation energy), and in 1 a value changed by over 0.2 eV or only one search found the ion. Of 57 with a transition metal, 54 kept their ionisation energies and adiabatic affinity within 0.05 eV (about 0.5% of an ionisation energy), and in none a value changed by over 0.2 eV or only one search found the ion.", "check_in_a_second_code": "Psi4 1.11 repeated ωB97M-V's single points for 56 small molecules drawn at random, from its own first guess and with no search for the electronic state. Of 99 adiabatic ionisation energies and affinities, 88 agree within 0.02 eV (about 0.2% of an ionisation energy, or 1% of an affinity), and 9 differ by over 0.1 eV. In 8 of those Psi4's total energies are the higher, as they would be if it stopped in a higher state. The median difference is 0.3 meV. ", "doubts": ["Some of these results are doubtful; see the notes after them."], "ionisation": {"vertical_ionisation_energy": {"eV": {"ωB97M-V": 7.36, "PBE0-D3(BJ)": 6.9, "r²SCAN-D4": 6.57, "B2GP-PLYP-D3(BJ)": 7.3}, "agreement": "They agree on its sign, and span 0.79 eV (11% of ωB97M-V's).", "of_which_eV": {"spin–orbit": 0.0}}, "adiabatic_ionisation_energy": {"eV": {"ωB97M-V": 6.69, "PBE0-D3(BJ)": 6.49, "r²SCAN-D4": 6.38, "B2GP-PLYP-D3(BJ)": 6.63}, "agreement": "They agree on its sign, and span 0.31 eV (5% of ωB97M-V's).", "of_which_eV": {"zero-point": 0.04, "spin–orbit": 0.0}}, "the_ion's_relaxation_from_the_neutral's_structure_in_ωB97M-V_eV": -0.71, "the_orbital_that_is_emptied_in_ωB97M-V": {"percent_on": {"N 2p": 76, "H 1s": 13, "C 2p": 6}, "rms_radius_Å": 2.2, "without_that_electron_it_is_a": "doublet"}}, "attachment": {"adiabatic_electron_affinity": {"eV": {"ωB97M-V": -0.32, "PBE0-D3(BJ)": -0.3, "r²SCAN-D4": -0.23, "B2GP-PLYP-D3(BJ)": -0.5}, "agreement": "They agree on its sign, and span 0.27 eV (84% of ωB97M-V's).", "of_which_eV": {"zero-point": 0.17, "spin–orbit": 0.0}}, "anion's_vertical_detachment_energy": {"eV": {"ωB97M-V": 0.19, "PBE0-D3(BJ)": 0.21, "r²SCAN-D4": 0.23, "B2GP-PLYP-D3(BJ)": 0.02}, "agreement": "They leave its sign open, as one is within 0.05 eV of zero, and span 0.21 eV (111% of ωB97M-V's).", "of_which_eV": {"spin–orbit": 0.0}}, "the_extra_electron's_orbital_in_the_relaxed_anion_in_ωB97M-V": {"percent_on": {"Zr 4d": 81, "Zr 5s": 7}, "rms_radius_Å": 1.8, "without_that_electron_it_is_a": "singlet"}, "notes": ["At the neutral's structure, Zr(NEtMe)4⁻ isn't bound in these calculations, so no vertical affinity is given.", "In ωB97M-V the anion lies above the neutral and a free electron, so it's at best metastable."]}, "breaking": {"a_threshold_is": "The least energy that an electron has to bring, for two parts at rest in their lowest forms. An ion can appear later than that, since no barrier or rate of breaking is calculated, and attachment happens only at the molecule's resonances, which aren't calculated either. A negative threshold means that the step gives out energy. To break a bond into neutrals or an ion pair, an electron usually has to excite the molecule first, which can take several eV more than the energy given. Only the breaks that are listed were calculated, and another, such as one within a ligand or the loss of H2 or HX, may need less.", "breaks": [{"parts": [{"species": "Zr(NEtMe)3", "name": "tris(ethylmethylamido)zirconium", "spins": {"Zr(NEtMe)3": "doublet", "Zr(NEtMe)3⁺": "singlet", "Zr(NEtMe)3⁻": "singlet"}, "in_ωB97M-V_eV": {"adiabatic ionisation energy, to Zr(NEtMe)3⁺ (rearranged)": 4.74, "adiabatic electron affinity": 0.1}, "notes": ["Zr(NEtMe)3⁺ has 2 new Zr–C contacts at a bonding distance (2.74 Å).", "In the search's def2-SVP, the lowest form with the neutral's bonds is a triplet 2.5 eV higher, which may not be a minimum."]}, {"species": "NEtMe", "name": "ethylmethylaminyl radical", "spins": {"NEtMe": "doublet", "NEtMe⁺": "singlet", "NEtMe⁻": "singlet"}, "in_ωB97M-V_eV": {"adiabatic ionisation energy, to NEtMe⁺ (rearranged)": 5.19, "adiabatic electron affinity": 0.57}, "notes": ["NEtMe⁺ has 1 stretched or broken C–H bond (1.97 Å) and 1 new N–H contact at a bonding distance (1.02 Å).", "In the search's def2-SVP, the lowest form with the neutral's bonds is a triplet 3.6 eV higher, which may not be a minimum."]}], "thresholds": [{"bond dissociation energy at 0 K": "Zr(NEtMe)4 → Zr(NEtMe)3 + NEtMe", "eV": {"ωB97M-V": 3.85, "PBE0-D3(BJ)": 3.67, "r²SCAN-D4": 3.54, "B2GP-PLYP-D3(BJ)": 3.94}, "agreement": "They agree on its sign, and span 0.40 eV (10% of ωB97M-V's).", "of_which_eV": {"zero-point": -0.12, "spin–orbit": 0.0}}, {"dissociative ionisation": "e⁻ + Zr(NEtMe)4 → Zr(NEtMe)3⁺ (rearranged) + NEtMe + 2 e⁻", "eV": {"ωB97M-V": 8.59, "PBE0-D3(BJ)": 8.38, "r²SCAN-D4": 8.27, "B2GP-PLYP-D3(BJ)": 8.56}, "agreement": "They agree on its sign, and span 0.32 eV (4% of ωB97M-V's).", "of_which_eV": {"zero-point": -0.07, "spin–orbit": 0.0}, "dissociation_energy_of_Zr(NEtMe)4⁺_into_these_in_ωB97M-V_eV": 1.9}, {"dissociative ionisation": "e⁻ + Zr(NEtMe)4 → Zr(NEtMe)3 + NEtMe⁺ (rearranged) + 2 e⁻", "eV": {"ωB97M-V": 9.04, "PBE0-D3(BJ)": 8.94, "r²SCAN-D4": 8.9, "B2GP-PLYP-D3(BJ)": 9.11}, "agreement": "They agree on its sign, and span 0.21 eV (2% of ωB97M-V's).", "of_which_eV": {"zero-point": 0.01, "spin–orbit": 0.0}, "dissociation_energy_of_Zr(NEtMe)4⁺_into_these_in_ωB97M-V_eV": 2.34}, {"dissociative attachment": "e⁻ + Zr(NEtMe)4 → Zr(NEtMe)3⁻ + NEtMe", "eV": {"ωB97M-V": 3.74, "PBE0-D3(BJ)": 3.6, "r²SCAN-D4": 3.45, "B2GP-PLYP-D3(BJ)": 3.73}, "agreement": "They agree on its sign, and span 0.29 eV (8% of ωB97M-V's).", "of_which_eV": {"zero-point": -0.2, "spin–orbit": 0.0}, "dissociation_energy_of_Zr(NEtMe)4⁻_into_these_in_ωB97M-V_eV": 3.42}, {"dissociative attachment": "e⁻ + Zr(NEtMe)4 → Zr(NEtMe)3 + NEtMe⁻", "eV": {"ωB97M-V": 3.28, "PBE0-D3(BJ)": 3.17, "r²SCAN-D4": 3.03, "B2GP-PLYP-D3(BJ)": 3.37}, "agreement": "They agree on its sign, and span 0.34 eV (10% of ωB97M-V's).", "of_which_eV": {"zero-point": -0.2, "spin–orbit": 0.0}, "dissociation_energy_of_Zr(NEtMe)4⁻_into_these_in_ωB97M-V_eV": 2.96}, {"ion pair": "e⁻ + Zr(NEtMe)4 → Zr(NEtMe)3⁺ (rearranged) + NEtMe⁻ + e⁻", "eV": {"ωB97M-V": 8.02, "PBE0-D3(BJ)": 7.89, "r²SCAN-D4": 7.77, "B2GP-PLYP-D3(BJ)": 7.99}, "agreement": "They agree on its sign, and span 0.25 eV (3% of ωB97M-V's).", "of_which_eV": {"zero-point": -0.15, "spin–orbit": 0.0}}]}], "notes": ["In ωB97M-V the lowest dissociative ionisation here is e⁻ + Zr(NEtMe)4 → Zr(NEtMe)3⁺ (rearranged) + NEtMe + 2 e⁻, at 8.59 eV. It's the lowest in the other methods too.", "In ωB97M-V the lowest dissociative attachment here is e⁻ + Zr(NEtMe)4 → Zr(NEtMe)3 + NEtMe⁻, at 3.28 eV. It's the lowest in the other methods too."]}, "structures": [{"species": "Zr(NEtMe)4", "spin": "singlet", "in_ωB97X-D3(BJ)": {"parts": [{"part": "Zr", "count": 1, "Hirshfeld_charge_e": 0.64}, {"part": "NEtMe", "count": 2, "distances_Å": {"Zr–N": 2.061}, "Hirshfeld_charge_e": -0.15}, {"part": "NEtMe", "count": 2, "distances_Å": {"Zr–N": 2.052}, "Hirshfeld_charge_e": -0.17}], "angles_degrees": {"N–Zr–N": [107, 109, 110, 115]}, "zero_point_energy_eV": 12.036, "atoms_Å": "Zr 0.000 0.000 0.000; C -2.364 0.804 2.015; C -2.027 -0.662 2.275; N -0.978 -1.153 1.401; C -0.615 -2.522 1.707; H -3.210 1.127 2.640; H -1.507 1.458 2.236; H -2.650 0.971 0.962; H -2.942 -1.277 2.149; H -1.729 -0.779 3.339; H -1.475 -3.213 1.595; H 0.187 -2.873 1.038; H -0.244 -2.628 2.747; C 3.971 -1.576 -0.059; C 3.017 -0.639 -0.805; N 1.620 -1.026 -0.731; C 1.301 -2.256 -1.430; H 3.961 -2.590 -0.488; H 5.007 -1.204 -0.112; H 3.685 -1.658 1.002; H 3.111 0.380 -0.392; H 3.336 -0.571 -1.866; H 1.720 -3.158 -0.943; H 0.205 -2.398 -1.473; H 1.663 -2.243 -2.477; C 1.752 0.713 2.558; C 1.382 2.036 1.895; N 0.624 1.850 0.672; C 0.199 3.113 0.103; H 0.852 0.151 2.860; H 2.335 0.072 1.877; H 2.364 0.881 3.456; H 0.802 2.651 2.616; H 2.307 2.613 1.685; H -0.437 3.687 0.808; H -0.390 2.953 -0.812; H 1.061 3.759 -0.158; C -0.503 0.069 -3.948; C -0.658 0.936 -2.697; N -1.288 0.275 -1.564; C -2.671 -0.094 -1.764; H 0.026 0.621 -4.742; H 0.071 -0.840 -3.714; H -1.480 -0.237 -4.352; H -1.213 1.863 -2.956; H 0.351 1.275 -2.386; H -3.077 -0.535 -0.841; H -3.296 0.784 -2.025; H -2.807 -0.844 -2.567"}}, {"species": "Zr(NEtMe)4⁺", "spin": "doublet", "⟨S²⟩_in_ωB97M-V": 0.76, "starts_relaxed": {"by the learned potential": 38, "by DFT": 3}, "in_ωB97X-D3(BJ)": {"parts": [{"part": "Zr", "count": 1, "Hirshfeld_charge_e": 0.67, "Hirshfeld_spin": 0.0}, {"part": "NEtMe", "count": 1, "distances_Å": {"Zr–N": 2.01}, "Hirshfeld_charge_e": -0.02, "Hirshfeld_spin": 0.05}, {"part": "NEtMe", "count": 2, "distances_Å": {"Zr–N": 2.007}, "Hirshfeld_charge_e": -0.02, "Hirshfeld_spin": 0.01}, {"part": "NEtMe", "count": 1, "distances_Å": {"Zr–N": 2.273}, "Hirshfeld_charge_e": 0.39, "Hirshfeld_spin": 0.93}], "angles_degrees": {"N–Zr–N": [101, 102, 103, 115, 116]}, "zero_point_energy_eV": 12.078, "atoms_Å": "Zr 0.000 0.000 0.000; C -1.573 0.329 3.558; C -1.874 -0.009 2.099; N -0.945 -0.963 1.490; C -0.969 -2.288 2.085; H -0.542 0.701 3.668; H -2.265 1.102 3.926; H -1.688 -0.551 4.208; H -1.842 0.935 1.512; H -2.914 -0.373 2.000; H -0.566 -2.291 3.113; H -2.000 -2.682 2.126; H -0.370 -2.987 1.485; C 1.630 -3.513 -0.495; C 1.925 -2.058 -0.138; N 1.339 -1.070 -1.045; C 1.865 -1.116 -2.398; H 0.546 -3.678 -0.604; H 2.112 -3.798 -1.441; H 2.010 -4.189 0.286; H 1.540 -1.863 0.887; H 3.019 -1.902 -0.070; H 2.968 -1.031 -2.397; H 1.460 -0.288 -2.996; H 1.599 -2.054 -2.913; C -0.624 1.565 -3.524; C -0.270 1.879 -2.073; N -1.138 1.253 -1.074; C -2.519 1.702 -1.105; H -1.591 2.008 -3.803; H -0.689 0.478 -3.685; H 0.135 1.977 -4.206; H 0.776 1.546 -1.882; H -0.251 2.975 -1.916; H -3.093 1.224 -0.298; H -3.014 1.442 -2.055; H -2.587 2.798 -0.977; C 2.465 0.348 3.033; C 2.606 1.070 1.684; N 1.298 1.444 1.182; C 0.855 2.767 1.534; H 2.033 1.011 3.797; H 1.825 -0.542 2.943; H 3.461 0.032 3.376; H 3.073 0.397 0.948; H 3.240 1.965 1.796; H 1.031 2.968 2.606; H 1.452 3.506 0.966; H -0.206 2.907 1.287"}}, {"species": "Zr(NEtMe)4⁻", "spin": "doublet", "⟨S²⟩_in_ωB97M-V": 0.75, "starts_relaxed": {"by the learned potential": 38, "by DFT": 3}, "in_ωB97X-D3(BJ)": {"parts": [{"part": "Zr", "count": 1, "Hirshfeld_charge_e": 0.5, "Hirshfeld_spin": 0.74}, {"part": "NEtMe", "count": 2, "distances_Å": {"Zr–N": 2.146}, "Hirshfeld_charge_e": -0.39, "Hirshfeld_spin": 0.08}, {"part": "NEtMe", "count": 2, "distances_Å": {"Zr–N": 2.129}, "Hirshfeld_charge_e": -0.37, "Hirshfeld_spin": 0.06}], "angles_degrees": {"N–Zr–N": [99, 100, 101, 106, 127, 128]}, "zero_point_energy_eV": 11.864, "atoms_Å": "Zr 0.000 0.000 0.000; C -1.566 1.217 2.662; C -1.131 -0.203 3.011; N -0.407 -0.833 1.936; C 0.124 -2.108 2.348; H -2.126 1.681 3.493; H -0.687 1.844 2.438; H -2.210 1.220 1.766; H -2.032 -0.800 3.301; H -0.506 -0.160 3.936; H -0.674 -2.829 2.648; H 0.693 -2.571 1.526; H 0.808 -2.027 3.227; C 2.494 -3.260 -1.337; C 1.606 -2.129 -1.880; N 0.488 -1.790 -1.044; C -0.578 -2.761 -1.076; H 1.921 -4.195 -1.214; H 3.341 -3.472 -2.014; H 2.897 -2.984 -0.349; H 2.232 -1.225 -2.004; H 1.272 -2.413 -2.908; H -0.322 -3.742 -0.615; H -1.452 -2.380 -0.512; H -0.934 -2.976 -2.112; C 3.099 0.210 1.193; C 2.645 1.632 0.873; N 1.303 1.668 0.353; C 0.853 3.023 0.162; H 2.428 -0.248 1.938; H 3.070 -0.421 0.289; H 4.128 0.197 1.592; H 2.727 2.246 1.803; H 3.372 2.094 0.159; H 0.865 3.621 1.106; H -0.180 3.033 -0.224; H 1.485 3.587 -0.565; C -0.932 0.308 -3.759; C -0.694 1.246 -2.566; N -1.384 0.877 -1.350; C -2.810 1.016 -1.419; H -0.324 0.608 -4.632; H -0.657 -0.720 -3.474; H -1.989 0.308 -4.072; H -0.938 2.293 -2.869; H 0.397 1.255 -2.355; H -3.256 0.773 -0.440; H -3.127 2.056 -1.675; H -3.301 0.350 -2.165"}}], "notes_on_the_results": {"doubts": ["Zr(NEtMe)4⁻ holds its electron so weakly that more diffuse functions might bind it markedly more."]}, "run_times": ["ωB97X-D3(BJ) relaxations of a neutral species, with its vibrations, and its single points in four functionals and with spin–orbit coupling, and its ions at that structure, its Hartree–Fock orbitals and its dipole in small fields, in PySCF (49 atoms): 8,292 s on 32 vCPUs (AMD EPYC).", "search over the ions' shapes, conformers and spins, with the learned potential OrbMol-v2, 3 runs (12 to 49 atoms): 121 to 372 s each on 4 vCPUs (AMD EPYC, Intel Xeon).", "ωB97X-D3(BJ) relaxations of a cation, with its vibrations, and its single points in four functionals and with spin–orbit coupling, in PySCF (49 atoms): 8,997 s on 32 vCPUs (Intel Xeon).", "ωB97X-D3(BJ) relaxations of an anion, with its vibrations, and its single points in four functionals and with spin–orbit coupling, in PySCF (49 atoms): 9,898 s on 32 vCPUs (AMD EPYC).", "ωB97X-D3(BJ) relaxations of a neutral species, with its vibrations, and its single points in four functionals and with spin–orbit coupling, and its ions at that structure, its Hartree–Fock orbitals and its dipole in small fields, in PySCF (37 atoms): 5,562 s on 16 vCPUs (AMD EPYC).", "ωB97X-D3(BJ) relaxations of a cation, with its vibrations, and its single points in four functionals and with spin–orbit coupling, in PySCF (37 atoms): 3,956 s on 16 vCPUs (AMD EPYC).", "ωB97X-D3(BJ) relaxations of an anion, with its vibrations, and its single points in four functionals and with spin–orbit coupling, in PySCF (37 atoms): 6,628 s on 16 vCPUs (AMD EPYC).", "ωB97X-D3(BJ) relaxations of a neutral species, with its vibrations, and its single points in four functionals and with spin–orbit coupling, and its ions at that structure, its Hartree–Fock orbitals and its dipole in small fields, in PySCF (12 atoms): 809 s on 4 vCPUs (AMD EPYC).", "ωB97X-D3(BJ) relaxations of a cation, with its vibrations, and its single points in four functionals and with spin–orbit coupling, in PySCF (12 atoms): 528 s on 4 vCPUs (AMD EPYC).", "ωB97X-D3(BJ) relaxations of an anion, with its vibrations, and its single points in four functionals and with spin–orbit coupling, in PySCF (12 atoms): 595 s on 4 vCPUs (AMD EPYC)."]}